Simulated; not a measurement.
{"formula": "V2CSe", "space_group": "P6_3/mmc", "property": "plasma frequency and Fermi velocity", "method": {"name": "r²SCAN", "program": "The DFT code and BoltzTraP2 26.3.1", "known_error": "In our tests on 28 metals, its plasma frequencies missed the measured ones by 13% in the median and were mostly too high, most of all in the magnets Fe and FeSn, at 1.7 and 2.6 times the measured."}, "notes": ["BoltzTraP2 interpolated the bands from 192 irreducible k-points. The sums over the Fermi surface are at 300 K, without spin–orbit coupling. The plasma frequency is Drude's, unscreened. All electrons are taken to have one mean free path λ, which isn't calculated. Correlations that make electrons heavier are left out.", "These are the figures of the magnetic order that is given, and can change much with that order."], "caution": "The crystal's structure or ground state is in some doubt; see the notes after the results.", "values": {"plasma_frequency_eV": 3.11, "rms_fermi_velocity_1e5_m_per_s": 2.69, "resistivity_times_mean_free_path_1e-16_ohm_m2": 14.6, "lowest_plasma_frequency_eV": 2.17, "highest_plasma_frequency_eV": 3.49, "resistivity_times_mean_free_path_along_best_axis_1e-16_ohm_m2": 11.2, "resistivity_times_mean_free_path_along_worst_axis_1e-16_ohm_m2": 36.3}, "structure": {"cell": {"a": 3.191, "c": 11.131}, "sites": [["V", "4f", "1/3", "2/3", 0.586], ["C", "2a", 0, 0, 0], ["Se", "2c", "1/3", "2/3", 0.25]], "relaxed_in": "r²SCAN", "starting_structure": "a calculated one from the Alexandria database"}, "ground_state": {"method": "r²SCAN", "program": "dft", "energy_above_hull_meV_per_atom": 186, "magnetic_order": "antiferromagnetic", "kind_of_order_is_decided_in_this_method": false}, "notes_on_the_results": {"notes": ["The plasma frequency is 3.49 eV in the ab plane and 2.17 along c, with a root mean square of 3.11. On their own k-mesh, these sums have 0.63 states per eV and atom at the Fermi level.", "The resistivity times λ is 11.2 × 10⁻¹⁶ Ω m² in the ab plane and 36.3 along c, with a harmonic mean of 14.6.", "The remaining notes are on the crystal's structure and ground state.", "The magnetic order is undecided, since the lowest states are too close to rank with confidence. DFT often gives a metal weak moments that the real one lacks, so this one's may not be real."]}, "run_times": {"this_property": ["r²SCAN single point with band energies, 3 runs (8 atoms, 1,280 k-points, spin-polarised): from 13 s (bands at 81 k-points) to 29 s (bands at 320 k-points) on 16 vCPUs (AMD EPYC), summing to 61 s.", "BoltzTraP2, band interpolation and Boltzmann transport, 2 runs (8 atoms, 12 bands): 6 s (81 irreducible k-points) and 7 s (192 irreducible k-points) on 4 vCPUs (AMD EPYC).", "Together these used 17 vCPU-minutes."]}}